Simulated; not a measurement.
{"formula": "BaSr2MgSi2O8", "space_group": "P-3m1", "property": "point defect", "of": {"defect": "Al on Mg's site"}, "method": {"name": "r²SCAN supercell at one k-point, searched from several starting structures in PBEsol, corrected for its size, and set against HSE06's band edges", "program": "VASP 6.6.1, with our DFT code for the band edges and the permittivity, and pydefect 0.10.1 for the correction", "known_error": "Twenty donors' levels were 0.15 eV from measured ones on average, but the seven deeper than 0.1 eV were 0.4 off and the worst 1.4; formation energies were 0.5 eV off for Schottky and Frenkel pairs, nearly all in halides, and a like calculation of neutral oxygen vacancies was 0.8 eV off."}, "notes": ["Charges from +1 to −1 were calculated, in a supercell of 84 atoms whose images lie 9.5 Å apart. There, at one mean-value k-point, away from Γ, VASP relaxed eleven defect structures with PBEsol, and then, with r²SCAN, the best at each charge that the defect held. A relaxation stops, often at its first step in the second functional, once it is predicted to gain under 4 meV more in the first or 8 meV in the second, and that gain is counted. One that runs out of steps may have up to 50 meV left. The size correction (after Kumagai and Oba) uses a static permittivity of 9.8 to 18.4 by axis.", "The remaining notes are on the crystal's structure and ground state.", "The gap in r²SCAN is typically 20 to 30% too narrow, by our tests."], "caution": "Some of these results are doubtful; see the notes after them.", "values": {"host_band_gap_eV": 6.66, "stable_charges": [1, -1], "further_charges_may_be_stable": true, "transition_levels": [{"charges": "+1/-1", "above_valence_band_eV": 6.52, "below_conduction_band_eV": 0.14}], "formation_energy_with_fermi_level_at_valence_band_top_eV": {"+1": -3.45, "-1": 9.58}, "formation_energy_with_fermi_level_in_mid_gap_eV": -0.12, "growth_for_these_energies": {"favours_the_defect": "most", "chemical_potentials_from_elements_at_0_K_eV": {"Al": -1.24, "Mg": -1.55}, "in_equilibrium_with": ["elemental Si", "solid BaSrSiO₄ (structure by analogy)", "solid SrSiO₃ from the Materials Project", "solid BaAl₂Si₂O₈ from the Materials Project", "solid Sr₂Al₂SiO₇ from the Materials Project"]}}, "structure": {"cell": {"a": 5.495, "c": 7.02}, "sites": [["Ba", "1a", 0, 0, 0], ["Sr", "2d", "1/3", "2/3", 0.3381], ["Mg", "1b", 0, 0, 0.5], ["Si", "2d", "1/3", "2/3", 0.7706], ["O", "2d", "1/3", "2/3", 0.9988], ["O", "6i", 0.1751, 0.8249, 0.6771]], "relaxed_in": "r²SCAN", "starting_structure": "a calculated one from the Materials Project"}, "ground_state": {"method": "r²SCAN", "program": "our DFT code", "energy_above_hull_meV_per_atom": 0, "magnetic_order": "none"}, "notes_on_the_results": {"notes": ["Aligned by the mean electrostatic potential, HSE06's valence-band top lies 0.80 eV below r²SCAN's, and its conduction-band bottom 0.13 eV above r²SCAN's, whose gap is 5.74 eV with the supercell's settings. Unless it is said below, a deep level stays put while those edges move, so its depth changes by that edge's shift.", "The level (+1/−1) is where those two charges cross, but the charge 0 may be stable between them, since the search for a trapped electron found only one that has at most a quarter of its orbital on any one atom, and whose depth this method can't give. Such a carrier can still be a small polaron that one atom shares with its neighbours. By r²SCAN or r²SCAN+rVV10, with the self-interaction taken out, most that we examined had over two thirds of their orbital on seven atoms. The charge of −1 may not be stable at all, since the state at a charge of 0 may lie lower.", "At a charge of +1, it has 6 O at 1.95 Å, where Mg had 6 O at 2.08 Å. At a charge of −1, it has 3 O at 1.94 Å, where Mg had 6 O at 2.08 Å (of which 3 O are now 2.53 to 3.16 Å away), and lies 0.5 Å off the site, and 2 O atoms have moved 0.9 to 1.0 Å away from the defect's site.", "These further numbers aren't settled. A state at a charge of 0 isn't counted, since a carrier might trap itself more deeply. If it is counted, then by r²SCAN's own states, at +1, 0 and −1, (+1/0) lies 0.45 eV inside the conduction band. At a charge of 0 the search for a trapped electron found one that is bound by 0.69 eV, but only 22% of it lies on its leading atom. The distortion that traps the electron costs 2.50 eV, so that its light would peak at 3.48 eV.", "O₂ is taken as no richer than at 1000 K and 1 bar, and all else is at 0 K. With the Fermi level less than 3.45 eV above the valence-band top its energy is below zero, so it would form until it had pushed the Fermi level back.", "Only the nearest neighbours are listed, so longer bonds may be left out. HSE06 often makes so wide a gap too narrow, by a few tenths of an eV or, in the widest, by over 2 eV, so levels may lie further from one edge or both than is given, and one just inside the true gap may be missed. The edges' error also passes into the formation energies of charged states, and of those with a shallow or localised carrier."]}, "run_times": {"this_property": ["Our DFT code, r²SCAN single point (14 atoms, 72 k-points): 6 s on 4 vCPUs (AMD EPYC).", "Our DFT code, HSE06 single point (14 atoms, 36 k-points): 16 s on 16 vCPUs (AMD EPYC).", "Our DFT code, r²SCAN single point with band energies (14 atoms, 108 k-points, bands at 4 k-points): 10 s on 4 vCPUs (AMD EPYC).", "Our DFT code, r²SCAN DFPT Γ-point phonons, permittivity and Born charges with their ground state (14 atoms, 72 k-points, further k-points of its own for the field's response): 21 s on 16 vCPUs (AMD EPYC).", "pydefect, finite-size charge corrections, 15 runs: 2 to 5 s each on 4 vCPUs, summing to 41 s.", "Its runs, timed or not, include those on the perfect crystal, and any on an element, but not those behind its hull of competing phases."]}}